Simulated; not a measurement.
{"material": "amorphous Ga₂O₃ on Si₃Ge", "family": "amorphous insulators on silicon, germanium and other cubic channels", "design": {"channel": "Si3Ge", "host": "Ga", "guest": null, "share": 0.2, "nitrogen": 0}, "what": "one periodic stack of amorphous Ga₂O₃ and Si₃Ge(001), with two interfaces", "formula": "Ga56Ge24O100Si64", "method": "A stack is periodic, with two abrupt interfaces on Si₃Ge(001), and has no native oxide, interlayer, hydrogen or fixed charge. The insulator has just enough extra anions to take the electrons of the faces' cut bonds. The channel is an unstrained, ordered cell of eight atoms, and not a random alloy. The insulator was melted and quenched between the faces by the learned potential PET-MAD, with every mass set to 25 u, under restraints that keep the channel whole, its back bonds free of anions, the anions apart and the film unpolarised. Then r²SCAN relaxed it for up to about eight steps at one k-point, with the channel's inner planes held, and lined up the two sides by the potentials at their atoms. The insulator's edges are medians over 6 cells of the glass alone, which PET-MAD quenched and r²SCAN relaxed. They are from PBE0 with 1/ε∞ of exact exchange, in one snapshot of PET-MAD's zero-point and 300 K vibrations. The channel's edges are HSE06's at r²SCAN's lattice, with the valence edge raised as spin–orbit coupling raises r²SCAN's. The code is our DFT code, but for the channel's lattice and spin–orbit shift and the glass's ε∞, which are VASP's.", "check_against_measurements": {"summary": "This method failed its check, against internal photoemission from one group on 12 channels and photoemission from seven groups on silicon. Between channels, a change in the insulator's conduction edge over the channel's valence edge was 0.68 eV off (root mean square), where 0.5 was allowed and predicting no change gives 0.70. A change of insulator was 0.69 eV off for electrons, against 0.64, and 0.87 for holes, against 0.92. Without silica, both were about twice as far off as predicting no change. Against internal photoemission, the conduction edges of insulators other than silica lay 0.5 eV too low on silicon, on average, and 0.5 eV too high on germanium. Barriers for holes were 0.7 eV too high on average, and Al₂O₃'s and HfO₂'s on silicon 0.9 to 2.3 eV too high. Nine of the alloy channels weren't compared, SiGe among them. The channel's gap, which the barrier for electrons subtracts, is unchecked, as are the density, the permittivity and the bonds.", "properties": {}}, "caveats": ["The potential feels no long-range field, and it sets where the ions near the interface end up, and so the interface's dipole. Melting eight pairs again in r²SCAN moved their mean barriers by up to 0.7 eV, and the standard errors leave that out.", "A stack has a gap if r²SCAN gives it over 0.3 eV at its one k-point. The others are averaged in, and the mean is unsound if they are the majority.", "By our own rule, a cell is partly crystallised if its cations' strongest Bragg peak is over half a perfect crystal's. Glassy ones have 0.15 to 0.4 of it, and some lie between.", "The hybrid's gaps of these glasses can miss those of real films by about 2 eV either way. Silica's is 9.9 eV against a measured 8.9 (Afanas'ev and Stesmans, 2000)."], "this_stack": {"electron_barrier_ev": null, "hole_barrier_ev": null, "r2scan_gap_at_one_k_point_ev": 0.021}, "mean_of_all_stacks": {"electron_barrier_ev": null, "hole_barrier_ev": null, "percent_with_a_gap": 10.0}, "partly_crystallised": false, "strongest_bragg_peak_of_the_cations": 0.192, "mean_atom_of_the_channel_faces": {"bonds_to_insulator_anions": 2.062, "bonds_to_insulator_cations": 0.0, "bonds_along_the_face": 0.0, "share_with_under_four_bonds": 0.0}, "largest_force_left_ev_angstrom": 0.081, "quench_ps": 14.4, "structure_from_learned_potential": {"lattice_angstrom": [[10.99, 0.0, 0.0], [0.0, 10.99, 0.0], [0.0, 0.0, 32.664]], "sites_fractional": [["Si", 0.0295, 0.0338, 0.4251], ["Si", 0.2425, 0.2332, 0.4197], ["Si", 0.0229, 0.5271, 0.421], ["Si", 0.2404, 0.726, 0.4212], ["Si", 0.5227, 0.0422, 0.429], ["Si", 0.7407, 0.24, 0.4296], ["Si", 0.5155, 0.5312, 0.4233], ["Si", 0.7478, 0.7082, 0.4287], ["Ge", 0.126, 0.376, 0.3809], ["Si", 0.3857, 0.129, 0.3787], ["Ge", 0.126, 0.8772, 0.3835], ["Si", 0.3831, 0.6325, 0.3773], ["Ge", 0.626, 0.3768, 0.3845], ["Si", 0.8803, 0.1345, 0.3835], ["Ge", 0.6311, 0.8744, 0.3905], ["Si", 0.8799, 0.6265, 0.3778], ["Si", 0.9997, 0.2523, 0.3378], ["Ge", 0.254, 0.0001, 0.3381], ["Si", 0.002, 0.7556, 0.3374], ["Ge", 0.2546, 0.5017, 0.3371], ["Si", 0.505, 0.2559, 0.3374], ["Ge", 0.7527, 0.0008, 0.3413], ["Si", 0.5077, 0.7602, 0.3386], ["Ge", 0.751, 0.4984, 0.3376], ["Si", 0.1236, 0.1264, 0.2944], ["Si", 0.3764, 0.3736, 0.2944], ["Si", 0.1236, 0.6264, 0.2944], ["Si", 0.3764, 0.8736, 0.2944], ["Si", 0.6236, 0.1264, 0.2944], ["Si", 0.8764, 0.3736, 0.2944], ["Si", 0.6236, 0.6264, 0.2944], ["Si", 0.8764, 0.8736, 0.2944], ["Si", 0.9986, 0.0014, 0.2533], ["Si", 0.2514, 0.2486, 0.2533], ["Si", 0.9986, 0.5014, 0.2533], ["Si", 0.2514, 0.7486, 0.2533], ["Si", 0.4986, 0.0014, 0.2533], ["Si", 0.7514, 0.2486, 0.2533], ["Si", 0.4986, 0.5014, 0.2533], ["Si", 0.7514, 0.7486, 0.2533], ["Ge", 0.1236, 0.3736, 0.2112], ["Si", 0.3764, 0.1264, 0.2112], ["Ge", 0.1236, 0.8736, 0.2112], ["Si", 0.3764, 0.6264, 0.2112], ["Ge", 0.6236, 0.3736, 0.2112], ["Si", 0.8764, 0.1264, 0.2112], ["Ge", 0.6236, 0.8736, 0.2112], ["Si", 0.8764, 0.6264, 0.2112], ["Si", 0.9986, 0.2486, 0.1682], ["Ge", 0.2514, 0.0014, 0.1682], ["Si", 0.9986, 0.7486, 0.1682], ["Ge", 0.2514, 0.5014, 0.1682], ["Si", 0.4986, 0.2486, 0.1682], ["Ge", 0.7514, 0.0014, 0.1682], ["Si", 0.4986, 0.7486, 0.1682], ["Ge", 0.7514, 0.5014, 0.1682], ["Si", 0.1236, 0.1264, 0.1262], ["Si", 0.3764, 0.3736, 0.1262], ["Si", 0.1236, 0.6264, 0.1262], ["Si", 0.3764, 0.8736, 0.1262], ["Si", 0.6236, 0.1264, 0.1262], ["Si", 0.8764, 0.3736, 0.1262], ["Si", 0.6236, 0.6264, 0.1262], ["Si", 0.8764, 0.8736, 0.1262], ["Si", 0.9987, 0.0069, 0.0853], ["Si", 0.2514, 0.2487, 0.083], ["Si", 0.9966, 0.5024, 0.0861], ["Si", 0.247, 0.7525, 0.0894], ["Si", 0.5021, 0.0014, 0.0827], ["Si", 0.7498, 0.2458, 0.0812], ["Si", 0.4987, 0.4971, 0.0827], ["Si", 0.7454, 0.751, 0.0834], ["Ge", 0.1225, 0.3833, 0.0429], ["Si", 0.3828, 0.1304, 0.0405], ["Ge", 0.1248, 0.8742, 0.0481], ["Si", 0.3685, 0.6377, 0.0478], ["Ge", 0.6099, 0.358, 0.0369], ["Si", 0.8934, 0.132, 0.0382], ["Ge", 0.6278, 0.8767, 0.036], ["Si", 0.8695, 0.6208, 0.0442], ["Si", 0.9973, 0.2823, 0.9953], ["Ge", 0.2668, 0.9752, 0.0023], ["Si", 0.9989, 0.7499, 0.0084], ["Ge", 0.2135, 0.5533, 0.0022], ["Si", 0.4854, 0.252, 0.9807], ["Ge", 0.8084, 0.9719, 0.9942], ["Si", 0.4737, 0.7561, 0.0015], ["Ge", 0.7672, 0.4748, 0.9979], ["Ga", 0.2338, 0.9804, 0.5569], ["O", 0.3837, 0.2246, 0.6217], ["O", 0.4357, 0.4945, 0.4622], ["Ga", 0.2588, 0.9404, 0.6478], ["O", 0.5995, 0.3759, 0.7544], ["O", 0.5968, 0.1407, 0.5816], ["O", 0.3864, 0.6551, 0.7235], ["Ga", 0.6934, 0.7706, 0.6345], ["O", 0.5197, 0.9982, 0.8039], ["O", 0.792, 0.0382, 0.9414], ["O", 0.025, 0.2405, 0.6812], ["Ga", 0.0668, 0.7433, 0.7821], ["O", 0.4679, 0.4325, 0.6841], ["Ga", 0.3375, 0.5914, 0.7915], ["O", 0.8484, 0.1552, 0.6196], ["Ga", 0.2781, 0.8616, 0.9241], ["O", 0.4322, 0.1872, 0.7441], ["Ga", 0.5552, 0.5201, 0.9415], ["Ga", 0.8198, 0.3257, 0.615], ["O", 0.388, 0.5996, 0.5365], ["Ga", 0.5207, 0.8415, 0.7746], ["Ga", 0.1049, 0.0912, 0.8212], ["O", 0.0494, 0.3987, 0.7518], ["Ga", 0.8475, 0.5816, 0.8381], ["Ga", 0.482, 0.6052, 0.6804], ["Ga", 0.3682, 0.4325, 0.5075], ["O", 0.1332, 0.2681, 0.6074], ["Ga", 0.2973, 0.8843, 0.831], ["O", 0.6152, 0.8695, 0.9185], ["O", 0.5054, 0.43, 0.5952], ["O", 0.8035, 0.0406, 0.5336], ["O", 0.2642, 0.0415, 0.8081], ["O", 0.3762, 0.7719, 0.7967], ["Ga", 0.4501, 0.5917, 0.5883], ["O", 0.5559, 0.0314, 0.6606], ["O", 0.4485, 0.0364, 0.4728], ["Ga", 0.2655, 0.7029, 0.5138], ["O", 0.1267, 0.4217, 0.8964], ["Ga", 0.0854, 0.3832, 0.6489], ["O", 0.6206, 0.3899, 0.8649], ["O", 0.3114, 0.0632, 0.6828], ["Ga", 0.8912, 0.4627, 0.75], ["Ga", 0.6188, 0.0325, 0.9283], ["O", 0.1769, 0.7304, 0.9016], ["O", 0.1996, 0.9807, 0.9531], ["O", 0.3381, 0.2712, 0.9826], ["O", 0.1255, 0.0406, 0.6372], ["Ga", 0.7488, 0.0568, 0.5833], ["Ga", 0.0023, 0.9503, 0.7346], ["O", 0.9623, 0.495, 0.4645], ["Ga", 0.5706, 0.555, 0.8555], ["O", 0.1194, 0.5354, 0.6791], ["Ga", 0.9329, 0.63, 0.5019], ["O", 0.9978, 0.2305, 0.5289], ["Ga", 0.8881, 0.0261, 0.89], ["O", 0.4747, 0.2971, 0.5209], ["O", 0.9808, 0.6754, 0.8311], ["O", 0.7901, 0.2929, 0.4726], ["Ga", 0.0409, 0.8, 0.8694], ["O", 0.3046, 0.7629, 0.464], ["O", 0.7624, 0.9615, 0.854], ["Ga", 0.7227, 0.9955, 0.6801], ["Ga", 0.9195, 0.593, 0.5897], ["O", 0.0373, 0.0067, 0.864], ["O", 0.7837, 0.5315, 0.7872], ["O", 0.2603, 0.1321, 0.5353], ["Ga", 0.4696, 0.0583, 0.7082], ["O", 0.7201, 0.5231, 0.949], ["Ga", 0.6448, 0.0607, 0.8349], ["Ga", 0.23, 0.3309, 0.9424], ["Ga", 0.5821, 0.3059, 0.5638], ["O", 0.5898, 0.1386, 0.883], ["O", 0.6295, 0.6193, 0.4372], ["O", 0.7181, 0.8258, 0.6899], ["O", 0.6553, 0.7435, 0.7713], ["O", 0.3493, 0.9808, 0.6017], ["O", 0.4645, 0.5681, 0.8969], ["O", 0.0622, 0.9644, 0.5556], ["O", 0.6369, 0.5937, 0.7066], ["O", 0.9138, 0.8487, 0.9839], ["O", 0.1421, 0.1296, 0.4325], ["Ga", 0.4427, 0.3568, 0.7342], ["O", 0.5375, 0.6868, 0.6304], ["Ga", 0.3842, 0.3873, 0.6375], ["O", 0.0966, 0.6838, 0.5132], ["O", 0.1779, 0.6267, 0.7649], ["O", 0.8686, 0.5888, 0.7132], ["O", 0.3276, 0.2948, 0.8971], ["O", 0.8857, 0.3701, 0.9819], ["O", 0.737, 0.9304, 0.6216], ["Ga", 0.9598, 0.0583, 0.5202], ["O", 0.0282, 0.0957, 0.7665], ["O", 0.9836, 0.9954, 0.4697], ["O", 0.9218, 0.8145, 0.7571], ["Ga", 0.3843, 0.1696, 0.4969], ["O", 0.0828, 0.2531, 0.9556], ["O", 0.5186, 0.6405, 0.9771], ["O", 0.1392, 0.8333, 0.8238], ["O", 0.9038, 0.0114, 0.6924], ["O", 0.3049, 0.2775, 0.4627], ["O", 0.7101, 0.1977, 0.8098], ["O", 0.0977, 0.6616, 0.9846], ["O", 0.9468, 0.4405, 0.6214], ["Ga", 0.0588, 0.7879, 0.5574], ["O", 0.8999, 0.7282, 0.5543], ["Ga", 0.1885, 0.646, 0.6422], ["O", 0.8823, 0.422, 0.8528], ["O", 0.8276, 0.7212, 0.4694], ["Ga", 0.2644, 0.3454, 0.8465], ["Ga", 0.9766, 0.1027, 0.6505], ["Ga", 0.7375, 0.8132, 0.8868], ["Ga", 0.007, 0.3235, 0.8758], ["Ga", 0.2965, 0.798, 0.7248], ["O", 0.3717, 0.8447, 0.977], ["O", 0.7496, 0.3268, 0.5628], ["Ga", 0.1527, 0.2702, 0.5498], ["O", 0.2312, 0.4065, 0.5364], ["O", 0.119, 0.2567, 0.8357], ["O", 0.244, 0.3394, 0.6737], ["O", 0.7129, 0.6568, 0.8621], ["O", 0.6352, 0.1371, 0.4382], ["Ga", 0.7618, 0.5262, 0.6715], ["O", 0.9033, 0.8369, 0.8986], ["Ga", 0.7599, 0.3013, 0.8532], ["O", 0.8802, 0.206, 0.8803], ["O", 0.3156, 0.4356, 0.7599], ["O", 0.2534, 0.7871, 0.6669], ["O", 0.6607, 0.0878, 0.7261], ["Ga", 0.9993, 0.2382, 0.7371], ["O", 0.4348, 0.9048, 0.7304], ["O", 0.2448, 0.8145, 0.5564], ["O", 0.7315, 0.3711, 0.6593], ["O", 0.4117, 0.2677, 0.8277], ["Ga", 0.4026, 0.1296, 0.7971], ["O", 0.2659, 0.5052, 0.9512], ["O", 0.5349, 0.1175, 0.9671], ["Ga", 0.7843, 0.7387, 0.7328], ["O", 0.5078, 0.5626, 0.8032], ["Ga", 0.4758, 0.0865, 0.6148], ["O", 0.1462, 0.8618, 0.7405], ["Ga", 0.6921, 0.2325, 0.7532], ["Ga", 0.2309, 0.5671, 0.8968], ["Ga", 0.8725, 0.3491, 0.517], ["O", 0.9018, 0.5003, 0.5399], ["Ga", 0.4944, 0.2834, 0.8853], ["O", 0.3323, 0.5602, 0.6297], ["Ga", 0.1811, 0.4886, 0.7297], ["O", 0.5295, 0.3454, 0.9425], ["Ga", 0.6265, 0.5512, 0.7632], ["O", 0.136, 0.6221, 0.4293], ["O", 0.8433, 0.3002, 0.7442], ["Ga", 0.2339, 0.1844, 0.6481], ["O", 0.2756, 0.518, 0.8419], ["O", 0.0702, 0.6796, 0.6058], ["O", 0.3625, 0.9075, 0.8801], ["O", 0.7893, 0.6338, 0.6283]]}, "structure_after_r2scan": {"lattice_angstrom": [[10.99, 0.0, 0.0], [0.0, 10.99, 0.0], [0.0, 0.0, 32.664]], "sites_fractional": [["Si", 0.0256, 0.0317, 0.423], ["Si", 0.24, 0.2281, 0.4176], ["Si", 0.0212, 0.5249, 0.4189], ["Si", 0.2382, 0.7235, 0.4193], ["Si", 0.52, 0.0391, 0.4266], ["Si", 0.7374, 0.2371, 0.4269], ["Si", 0.5121, 0.5292, 0.4212], ["Si", 0.7439, 0.7059, 0.4267], ["Ge", 0.1254, 0.3738, 0.3799], ["Si", 0.3836, 0.1258, 0.377], ["Ge", 0.1232, 0.8754, 0.3824], ["Si", 0.3817, 0.6319, 0.3757], ["Ge", 0.6229, 0.3751, 0.3832], ["Si", 0.8785, 0.1337, 0.3819], ["Ge", 0.6292, 0.8723, 0.3897], ["Si", 0.8776, 0.625, 0.3765], ["Si", 0.9989, 0.2511, 0.337], ["Ge", 0.2519, 0.9983, 0.3372], ["Si", 0.0003, 0.7534, 0.3369], ["Ge", 0.2534, 0.5009, 0.3365], ["Si", 0.503, 0.2536, 0.3367], ["Ge", 0.7514, 1.0, 0.3406], ["Si", 0.5071, 0.7589, 0.338], ["Ge", 0.7495, 0.4972, 0.3369], ["Si", 0.1236, 0.1264, 0.2944], ["Si", 0.3764, 0.3736, 0.2944], ["Si", 0.1236, 0.6264, 0.2944], ["Si", 0.3764, 0.8736, 0.2944], ["Si", 0.6236, 0.1264, 0.2944], ["Si", 0.8764, 0.3736, 0.2944], ["Si", 0.6236, 0.6264, 0.2944], ["Si", 0.8764, 0.8736, 0.2944], ["Si", 0.9986, 0.0014, 0.2533], ["Si", 0.2514, 0.2486, 0.2533], ["Si", 0.9986, 0.5014, 0.2533], ["Si", 0.2514, 0.7486, 0.2533], ["Si", 0.4986, 0.0014, 0.2533], ["Si", 0.7514, 0.2486, 0.2533], ["Si", 0.4986, 0.5014, 0.2533], ["Si", 0.7514, 0.7486, 0.2533], ["Ge", 0.1236, 0.3736, 0.2112], ["Si", 0.3764, 0.1264, 0.2112], ["Ge", 0.1236, 0.8736, 0.2112], ["Si", 0.3764, 0.6264, 0.2112], ["Ge", 0.6236, 0.3736, 0.2112], ["Si", 0.8764, 0.1264, 0.2112], ["Ge", 0.6236, 0.8736, 0.2112], ["Si", 0.8764, 0.6264, 0.2112], ["Si", 0.9986, 0.2486, 0.1682], ["Ge", 0.2514, 0.0014, 0.1682], ["Si", 0.9986, 0.7486, 0.1682], ["Ge", 0.2514, 0.5014, 0.1682], ["Si", 0.4986, 0.2486, 0.1682], ["Ge", 0.7514, 0.0014, 0.1682], ["Si", 0.4986, 0.7486, 0.1682], ["Ge", 0.7514, 0.5014, 0.1682], ["Si", 0.1236, 0.1264, 0.1262], ["Si", 0.3764, 0.3736, 0.1262], ["Si", 0.1236, 0.6264, 0.1262], ["Si", 0.3764, 0.8736, 0.1262], ["Si", 0.6236, 0.1264, 0.1262], ["Si", 0.8764, 0.3736, 0.1262], ["Si", 0.6236, 0.6264, 0.1262], ["Si", 0.8764, 0.8736, 0.1262], ["Si", 0.0001, 0.0053, 0.0854], ["Si", 0.252, 0.2481, 0.0835], ["Si", 0.9964, 0.5025, 0.0862], ["Si", 0.2484, 0.751, 0.0891], ["Si", 0.5041, 0.9986, 0.0827], ["Si", 0.7499, 0.2443, 0.081], ["Si", 0.4988, 0.496, 0.0826], ["Si", 0.7457, 0.7495, 0.0831], ["Ge", 0.1229, 0.382, 0.0435], ["Si", 0.3804, 0.1252, 0.0413], ["Ge", 0.125, 0.8725, 0.0477], ["Si", 0.3681, 0.6338, 0.0471], ["Ge", 0.6116, 0.3584, 0.0362], ["Si", 0.8925, 0.1288, 0.0382], ["Ge", 0.6268, 0.8733, 0.0349], ["Si", 0.8692, 0.6192, 0.0438], ["Si", 0.9964, 0.2786, 0.9969], ["Ge", 0.267, 0.9713, 0.0011], ["Si", 0.9982, 0.7484, 0.0086], ["Ge", 0.2111, 0.5514, 0.0024], ["Si", 0.4878, 0.2509, 0.9824], ["Ge", 0.8079, 0.9684, 0.9945], ["Si", 0.4733, 0.7512, 0.0009], ["Ge", 0.7706, 0.4735, 0.9971], ["Ga", 0.2262, 0.975, 0.5536], ["O", 0.3724, 0.2201, 0.6169], ["O", 0.4299, 0.4915, 0.4593], ["Ga", 0.2428, 0.937, 0.6451], ["O", 0.585, 0.3703, 0.7527], ["O", 0.5859, 0.1342, 0.5792], ["O", 0.3675, 0.65, 0.7189], ["Ga", 0.6813, 0.7671, 0.6325], ["O", 0.5065, 0.9941, 0.803], ["O", 0.7871, 0.0328, 0.9414], ["O", 0.0085, 0.2394, 0.6788], ["Ga", 0.0526, 0.739, 0.7812], ["O", 0.454, 0.425, 0.682], ["Ga", 0.3229, 0.5835, 0.7931], ["O", 0.839, 0.1527, 0.6163], ["Ga", 0.2728, 0.8519, 0.9238], ["O", 0.4109, 0.1825, 0.7426], ["Ga", 0.5579, 0.515, 0.9412], ["Ga", 0.8105, 0.3223, 0.6126], ["O", 0.38, 0.592, 0.5338], ["Ga", 0.5067, 0.838, 0.7734], ["Ga", 0.0928, 0.0843, 0.82], ["O", 0.0365, 0.3952, 0.7491], ["Ga", 0.8351, 0.5759, 0.8366], ["Ga", 0.4686, 0.5988, 0.678], ["Ga", 0.3621, 0.4263, 0.5043], ["O", 0.1216, 0.2657, 0.603], ["Ga", 0.2857, 0.8762, 0.8297], ["O", 0.6071, 0.8657, 0.9192], ["O", 0.4952, 0.4243, 0.5926], ["O", 0.7955, 0.0355, 0.5318], ["O", 0.2524, 0.0342, 0.8079], ["O", 0.3633, 0.7645, 0.7947], ["Ga", 0.4403, 0.5862, 0.586], ["O", 0.5416, 0.0281, 0.6591], ["O", 0.4466, 0.0319, 0.4703], ["Ga", 0.259, 0.696, 0.5114], ["O", 0.1136, 0.4133, 0.896], ["Ga", 0.0744, 0.3777, 0.6469], ["O", 0.6113, 0.3816, 0.863], ["O", 0.2995, 0.0602, 0.6788], ["Ga", 0.878, 0.459, 0.7487], ["Ga", 0.6135, 0.0283, 0.9294], ["O", 0.1644, 0.7238, 0.9011], ["O", 0.2009, 0.9771, 0.9517], ["O", 0.3403, 0.2726, 0.9838], ["O", 0.1108, 0.0383, 0.6339], ["Ga", 0.7388, 0.0523, 0.5813], ["Ga", 0.9893, 0.9461, 0.7332], ["O", 0.9594, 0.4926, 0.4621], ["Ga", 0.5607, 0.5473, 0.8544], ["O", 0.1103, 0.5302, 0.6775], ["Ga", 0.9269, 0.624, 0.4998], ["O", 0.9898, 0.2242, 0.5251], ["Ga", 0.8771, 0.0192, 0.8894], ["O", 0.4692, 0.2925, 0.5183], ["O", 0.9671, 0.6711, 0.8303], ["O", 0.7845, 0.2912, 0.4698], ["Ga", 0.0296, 0.7942, 0.8688], ["O", 0.3003, 0.7603, 0.4623], ["O", 0.7488, 0.9562, 0.8538], ["Ga", 0.7071, 0.9914, 0.679], ["Ga", 0.9095, 0.5887, 0.5879], ["O", 0.0246, 0.9992, 0.8627], ["O", 0.7692, 0.5272, 0.7858], ["O", 0.2522, 0.1259, 0.5311], ["Ga", 0.454, 0.0548, 0.7069], ["O", 0.7231, 0.5172, 0.9475], ["Ga", 0.6307, 0.0552, 0.8349], ["Ga", 0.2274, 0.3237, 0.9445], ["Ga", 0.5727, 0.2999, 0.5622], ["O", 0.5781, 0.132, 0.8834], ["O", 0.6267, 0.6158, 0.4349], ["O", 0.7044, 0.8211, 0.6878], ["O", 0.6393, 0.7375, 0.7686], ["O", 0.3361, 0.9777, 0.599], ["O", 0.4625, 0.5572, 0.8974], ["O", 0.0558, 0.9569, 0.5514], ["O", 0.6215, 0.5867, 0.7045], ["O", 0.9145, 0.8472, 0.9832], ["O", 0.1387, 0.1264, 0.4308], ["Ga", 0.4281, 0.3511, 0.7327], ["O", 0.5269, 0.6795, 0.6274], ["Ga", 0.3732, 0.3814, 0.6351], ["O", 0.0904, 0.6785, 0.5105], ["O", 0.1644, 0.6204, 0.7663], ["O", 0.8529, 0.5852, 0.7115], ["O", 0.3202, 0.2886, 0.8982], ["O", 0.8873, 0.3667, 0.9814], ["O", 0.7227, 0.9268, 0.6193], ["Ga", 0.9509, 0.0524, 0.5177], ["O", 0.0176, 0.0915, 0.7653], ["O", 0.9757, 0.9918, 0.4669], ["O", 0.9079, 0.8102, 0.7558], ["Ga", 0.3804, 0.1639, 0.4948], ["O", 0.0841, 0.2444, 0.9583], ["O", 0.5216, 0.6388, 0.9754], ["O", 0.1276, 0.8261, 0.8231], ["O", 0.8888, 0.0072, 0.6906], ["O", 0.305, 0.2727, 0.4599], ["O", 0.6992, 0.19, 0.8088], ["O", 0.0968, 0.6601, 0.9844], ["O", 0.9376, 0.4365, 0.6187], ["Ga", 0.0527, 0.781, 0.5552], ["O", 0.893, 0.7221, 0.5515], ["Ga", 0.1783, 0.6406, 0.6407], ["O", 0.8722, 0.4151, 0.8498], ["O", 0.823, 0.7186, 0.4675], ["Ga", 0.2541, 0.337, 0.8479], ["Ga", 0.9623, 0.0991, 0.6495], ["Ga", 0.7256, 0.8069, 0.8866], ["Ga", 0.9954, 0.3178, 0.8738], ["Ga", 0.2832, 0.7942, 0.7225], ["O", 0.3699, 0.839, 0.9763], ["O", 0.7403, 0.3211, 0.5602], ["Ga", 0.1444, 0.2652, 0.5462], ["O", 0.221, 0.4002, 0.5306], ["O", 0.1092, 0.2491, 0.8354], ["O", 0.232, 0.3314, 0.669], ["O", 0.7015, 0.6516, 0.861], ["O", 0.6326, 0.1334, 0.4349], ["Ga", 0.7476, 0.5236, 0.6696], ["O", 0.8911, 0.8306, 0.8976], ["Ga", 0.7505, 0.2939, 0.8516], ["O", 0.8698, 0.1996, 0.8791], ["O", 0.3035, 0.4337, 0.7583], ["O", 0.2374, 0.7845, 0.6643], ["O", 0.6431, 0.0853, 0.7246], ["Ga", 0.9873, 0.2343, 0.7354], ["O", 0.4205, 0.9011, 0.7289], ["O", 0.2386, 0.8088, 0.5534], ["O", 0.7188, 0.3695, 0.6555], ["O", 0.399, 0.2616, 0.8276], ["Ga", 0.3887, 0.1251, 0.7963], ["O", 0.255, 0.4992, 0.9507], ["O", 0.5348, 0.1154, 0.9686], ["Ga", 0.7713, 0.7354, 0.7313], ["O", 0.4946, 0.556, 0.8025], ["Ga", 0.4646, 0.0811, 0.6129], ["O", 0.1324, 0.8539, 0.7389], ["Ga", 0.6794, 0.2277, 0.7525], ["Ga", 0.2109, 0.5592, 0.8973], ["Ga", 0.8635, 0.3425, 0.5155], ["O", 0.893, 0.4943, 0.5376], ["Ga", 0.4872, 0.2793, 0.8866], ["O", 0.3198, 0.5534, 0.6261], ["Ga", 0.1675, 0.4895, 0.7295], ["O", 0.5289, 0.3404, 0.9423], ["Ga", 0.6121, 0.5467, 0.7618], ["O", 0.1349, 0.6187, 0.4266], ["O", 0.83, 0.2959, 0.7422], ["Ga", 0.2224, 0.1792, 0.6429], ["O", 0.2652, 0.5106, 0.8433], ["O", 0.0618, 0.673, 0.6031], ["O", 0.355, 0.8897, 0.8786], ["O", 0.7793, 0.6311, 0.6259]]}, "definitions": "The barrier for holes is the channel's valence edge less the insulator's, and that for electrons is the insulator's conduction edge less the channel's. By our own rule, the glass's valence edge passes over one filled level for every 20 anions, which in oxides usually puts it 0.2 to 0.7 eV under the highest, and with nitrogen can put it further. Its conduction edge passes over up to as many empty levels that are spread over fewer than ten atoms.", "notes_on_the_results": {"why_null": "Most of this design's stacks have no gap, so charge can cross their interfaces and pin the line-up. The mean barriers are left null, as are those of each stack with no gap."}, "run_times": ["r²SCAN and HSE06 on the channel's crystal in our DFT code (8 atoms): 120 s on 16 vCPUs (Intel Xeon).", "melt, quench and vibrations of the glass with PET-MAD, 6 runs (125 atoms): 2,142 to 2,286 s each on 4 vCPUs (AMD EPYC).", "r²SCAN relaxation of the glass in our DFT code, 6 runs (125 atoms): 135 to 645 s each on 16 vCPUs (AMD EPYC, Intel Xeon).", "levels of the glass in our DFT code, once with HSE06 and twice with dielectric-dependent PBE0, 6 runs (125 atoms): 434 to 827 s each on 16 vCPUs (AMD EPYC).", "melt and quench of the insulator on the channel with PET-MAD, 10 runs (244 atoms): 717 to 1,401 s each on 16 vCPUs (AMD EPYC, Intel Xeon).", "r²SCAN relaxation of the stack in our DFT code, 10 runs (244 atoms): 132 to 414 s each on 16 vCPUs (AMD EPYC, Intel Xeon)."]}